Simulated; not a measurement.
{"formula": "AlSb", "space_group": "F-43m", "property": "core-level shift in X-ray photoemission", "of": {"line": "Al 2p", "reference": "aluminium, in space group 225"}, "method": {"name": "r²SCAN without spin–orbit coupling, with a core electron taken out of one atom in a supercell of 32 atoms, and the valence electrons relaxed (ΔSCF). Our own script subtracts the reference crystal's result", "program": "VASP 6.6.1, with our DFT code and pydefect 0.10.1 for a charged supercell's images", "known_error": "In our tests on 31 lines of mostly covalent crystals with a gap and no oxygen or halogen, it missed the measured shifts by 0.3 eV on average, usually too high, and by about 0.9 in diamond, AlN and ZnS, while in ionic oxides most shifts were about 1 eV too high."}, "notes": ["The hole leaves the supercell charged. The screening part includes a correction of +0.21 eV for its periodic images, with the electrons' permittivity of 10.2 that our DFT code gives in r²SCAN.", "Counted from the valence band's top, as the known error's measurements of such crystals are too, a shift tells as much of that top as of the atom's charge. Counted from the Fermi level, as most spectra are, the line would lie higher by up to that top's real distance from the conduction band. The top is r²SCAN's, whose error differs between kinds of state, so a small shift between two crystals with unlike tops may be the functional's.", "If the valence band's top is mainly of the p states of Sb, spin–orbit coupling would raise it, and the shift with it, by tenths of an eV.", "A positive shift is a higher binding energy than the reference's. The initial-state part is from the level's depth in the ground state, and the screening part is positive where the hole is screened less well than in the reference. Satellites, vibrations and surfaces are left out.", "The level's depth is from the crystal's own cell, and the screening part from two runs of the supercell with the same settings, with the hole and without. There the hole's atom is a species of its own, and the others may have softer PAW files.", "The reference was calculated at its measured structure.", "The remaining notes are on the crystal's structure and ground state.", "The gap in r²SCAN+rVV10 is typically 20 to 30% too narrow, by our tests.", "With spin–orbit coupling a gap in r²SCAN+rVV10 is usually too narrow, so it needn't be nearer the real one than the gap without."], "structure": {"cell": {"a": 6.158}, "sites": [["Al", "4a", 0, 0, 0], ["Sb", "4c", 0.25, 0.25, 0.25]], "relaxed_in": "r²SCAN+rVV10", "starting_structure": "a measured one from the Crystallography Open Database"}, "values": {"binding_energy_from_the_valence_band_top_eV": 72.84, "binding_energy_shift_eV": 0.14, "initial_state_part_eV": -0.24, "screening_part_eV": 0.38, "counted_from": "the valence band's top", "reference_counted_from": "the Fermi level"}, "ground_state": {"method": "r²SCAN+rVV10", "program": "our DFT code", "energy_above_hull_meV_per_atom": 0, "magnetic_order": "none"}, "run_times": {"this_property": ["Our DFT code, r²SCAN DFPT permittivity and Born charges with their ground state (2 atoms, 7×7×7 k-mesh, 12×12×12 k-mesh for the density and further k-points of its own for the field's response): 16 s on 4 vCPUs (AMD EPYC).", "pydefect, image-charge correction: 2 s on 4 vCPUs (AMD EPYC).", "Its runs, timed or not, include those on its reference."]}}